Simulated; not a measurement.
{"formula": "Zr5Sb3", "space_group": "P6_3/mcm", "property": "magnetic moments under pressure", "method": {"name": "r²SCAN, from cells of slightly less and more volume with the shape and atoms relaxed, at 0 K", "program": "dft", "known_error": "In our tests of r²SCAN on three strongly magnetic metals, the net moment's fall with pressure was within 12% of the measured one in two of them, but three times too small in YFe₂, and in 29 crystals whose d ln m/d ln V was 1 or more, another meta-GGA found no magnetic order in half, and typically differed by a factor of two in the rest."}, "notes": ["The values leave out spin–orbit coupling.", "The remaining notes are on the crystal's structure and ground state.", "A real form can lie above another if it is made at high pressure or temperature. DFT can also misrank two forms, as r²SCAN puts rutile above anatase, and hcp Co above bcc."], "caution": "Some of these results are doubtful; see the notes after them.", "values": {"log_moment_slope_with_log_volume": null, "hydrostatic_bulk_modulus_GPa": 111}, "structure": {"cell": {"a": 8.499, "c": 5.773}, "sites": [["Zr", "4d", "1/3", "2/3", 0], ["Zr", "6g", 0.2551, 0, 0.25], ["Sb", "6g", 0.6138, 0, 0.25]], "relaxed_in": "r²SCAN", "starting_structure": "a calculated one from the Materials Project"}, "ground_state": {"method": "r²SCAN", "program": "dft", "energy_above_hull_meV_per_atom": 21, "magnetic_order": "ferromagnetic", "kind_of_order_is_decided_in_this_method": false}, "notes_on_the_results": {"notes": ["With 2% less and more volume (steps of 0.02 in ln V), and the shape and atoms relaxed, in the same magnetic order, the pressure changes by +2.31 and −2.11 GPa, which is a bulk modulus of 111 GPa. Each 1% of volume changes a by 0.32% and c by 0.35%.", "The integral of the spin density's size, which is 0.18 μB per atom, changes by −1.78% when squeezed and by +0.84% when stretched. Those make no single slope, as where the spin state changes. The squeezed side alone gives a d ln m/d ln V of 0.89 and the stretched side 0.42, and neither counts as a result.", "In this method a strain lowers the structure's energy, so it is mechanically unstable, and these results are for it with its symmetry kept.", "The remaining notes are on the crystal's structure and ground state.", "Another structure of this formula, one from the Materials Project in space group Pnma, lies 9 meV per atom below the crystal.", "The magnetic order is undecided, since the lowest states are too close to rank with confidence. DFT often gives a metal weak moments that the real one lacks, so this one's may not be real."]}, "run_times": {"this_property": ["r²SCAN relaxation in a fixed cell, 5 runs (16 atoms, 324 k-points, spin-polarised): from 38 s (2 steps) to 61 s (4 steps) on 16 vCPUs (AMD EPYC), summing to 4.4 min."]}}